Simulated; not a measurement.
{"formula": "Hg3Se2Br2", "space_group": "C2/m", "property": "the gap in a hybrid whose share of exact exchange follows the crystal's screening", "method": {"name": "a dielectric-dependent hybrid, starting from the crystal as relaxed in r²SCAN+rVV10", "program": "dft", "run_in": "DD-r²SCANH with spin–orbit coupling", "in_general": "DD-r²SCANH is r²SCAN with a share 1/ε∞ of exact exchange at every range. Elements beyond Ni bring spin–orbit coupling, except beside some lanthanides. Zero-point motion, narrowing wide gaps by up to 1 eV, is omitted. Allowing for both, over 39 solids (Riemelmoser et al., 2026, Nat. Commun. 17, 8323) its mean error was 0.1 eV for gaps under 4.5 eV and 0.4 above. HSE06 rivals it only below 2 eV. The DFT code gives the permittivity and the levels, and our own scripts find the band edges among them.", "caveats": ["This hybrid has no fitted number, but its authors chose r²SCAN as its base by agreement with measured band gaps, and this crystal may have been among those compared."]}, "values": {"band_gap_by_DD-r²SCANH_in_eV": 2.71, "excess_of_the_least_direct_gap_over_the_band_gap_by_DD-r²SCANH_in_eV": 0.13, "electronic_permittivity_by_r²SCAN": 5.9}, "structure": {"cell": {"a": 17.515, "b": 9.339, "c": 9.889, "beta": 90.53}, "sites": [["Hg", "4e", 0.25, 0.25, 0], ["Hg", "4g", 0, 0.2382, 0], ["Hg", "4i", 0.2262, 0, 0.2842], ["Hg", "4i", 0.4723, 0, 0.7263], ["Hg", "8j", 0.1231, 0.224, 0.7044], ["Se", "8j", 0.0202, 0.232, 0.2535], ["Se", "8j", 0.2334, 0.268, 0.2538], ["Br", "4i", 0.1173, 0, 0.5057], ["Br", "4i", 0.1272, 0, 0.9764], ["Br", "4i", 0.3762, 0, 0.4718], ["Br", "4i", 0.3768, 0, 0.0259]], "relaxed_in": "r²SCAN+rVV10", "starting_structure": "a measured one from the Crystallography Open Database"}, "notes_on_the_results": {"notes": ["The DFT code calculated the crystal as relaxed in r²SCAN+rVV10, with no atom moved, in the dielectric-dependent hybrid DD-r²SCANH, which here is r²SCAN with 16.9% exact exchange at every range.", "That share is the inverse of the electronic permittivity, which by perturbation theory in r²SCAN is 5.90, the mean of the principal values 5.86, 5.89 and 5.96.", "Band gap in DD-r²SCANH, with spin–orbit coupling: 2.71 eV, indirect, from the zone-boundary point k = (1, 0, 0) to Γ. The least direct gap is 2.83 eV, at Γ. Without the coupling the band gap is 2.76 eV. The change that the coupling makes was found on a coarser k-mesh. Here k is in the reciprocal axes of the conventional cell."]}, "run_times": {"this_calculation": ["r²SCAN DFPT permittivity and Born charges with their ground state (28 atoms, 3×3×3 k-mesh, further k-points of its own for the field's response): 5.5 min on 16 vCPUs (Intel Xeon).", "r²SCAN-based global hybrid single point with band energies, 2 runs (28 atoms, bands at 5 k-points): 6.3 min (15 k-points) and 9.2 min (9 k-points) on 32 vCPUs.", "r²SCAN+SOC single point with band energies (28 atoms, 9 k-points, with a search for the band edges over many further k-points): 39 s on 16 vCPUs (AMD EPYC).", "r²SCAN-based global hybrid+SOC single point with band energies (28 atoms, 9 k-points, bands at 1 k-point): 15 min on 32 vCPUs (AMD EPYC).", "Together these used 18 vCPU-hours."]}}